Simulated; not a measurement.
{"material": "amorphous SiO₂/largely crystalline HfO₂ with an oxide layer of 50% Ge and 50% Zr", "family": "dipole layers between amorphous silica and largely crystalline hafnia", "design": {"dopant": "Ge", "codopant": "Zr", "share": 50}, "added_cations_1e14_per_cm2": {"Ge": 3.63, "Zr": 3.63}, "method": "Learned potentials made this structure. NEP89 quenched the two films, and PET-MAD relaxed them, and then, with every mass set to 25 u, melted the middle of the stack at 5000 K, held it at 3200 K for 4.5 ps, cooled it to 1400 K in 9 ps and then to 100 K, and relaxed it. r²SCAN at 500 eV (PAW, Γ point, dipole correction) then relaxed it for up to 12 steps, towards 0.12 eV/Å. Atoms tagged 0 stayed where the potentials put them, and those tagged 2 moved as one body. The undoped stacks' and crystalline oxides' values were calculated beforehand in the DFT code, with the same PAW files. A threshold shift is the vacuum step of a blank, which is the same stack with a layer of HfO₂, less this stack's.", "check_against_measurements": "This method missed its check: for six elements, differences between mean shifts were 0.32 V off, where 0.25 was allowed and predicting no change gives 0.44. That supports a large change's direction, and not its size. The other quantities are unchecked. No measured shift was compared for Ge. No measured shift was compared for Zr.", "limits": "There is no silicon channel, gate metal or fixed charge, and the layer was put at the interface by hand. The potentials have no explicit long-range electrostatics. PET-MAD's energies favour large dipoles more than r²SCAN's do, so it probably exaggerates differences between layers. The slab's free faces can set its gap. The melt's height is fixed by an assumed volume for each oxide, which the added thickness mostly repeats.", "note": "This is one small glass. Its step scatters from glass to glass by 0.6 to 1.2 V, depending on the layer, so only the mean of many is a prediction. A state's shares are as the DFT code divides it among the atoms, and another division would give other shares.", "zero_of_the_shifts": "The blank only adds HfO₂ to HfO₂, which should shift nothing, yet its vacuum step lies 0.26 ± 0.05 V from that of the stack with no layer, for an unknown cause. So the zero of these shifts is unsure by about that much, and those from the blank were mostly more negative than the measured ones. This layer's mean shift is negative from the blank and positive from the stack with no layer, so the calculation doesn't show which way it moves a threshold.", "threshold_shift_of_all_cells_V": {"mean": -0.046, "standard_error": 0.062, "cells": 127, "mean_from_the_stack_with_no_layer": 0.218}, "r2SCAN": {"vacuum_step_hafnia_less_silica_eV": -0.879, "slab_gap_eV": 4.235, "highest_filled_state_shares": {"O": 0.96, "Si": 0.0, "Hf": 0.04, "Ge": 0.0, "Zr": 0.0}, "lowest_empty_state_shares": {"O": 0.49, "Si": 0.01, "Hf": 0.4, "Ge": 0.05, "Zr": 0.05}, "threshold_shift_V": -0.912, "largest_force_left_eV_per_angstrom": 0.217, "dopants": {"Ge": {"effective_coordination_number": 4.15, "oxygen_bond_angstrom": 1.766, "share_of_its_oxygens_on_Si": 0.27, "share_of_its_oxygens_on_Hf": 0.47}, "Zr": {"effective_coordination_number": 4.82, "oxygen_bond_angstrom": 2.066, "share_of_its_oxygens_on_Si": 0.32, "share_of_its_oxygens_on_Hf": 0.63}}, "Si_O_Si_bridges": 42, "oxygens_on_one_Si": 12, "O_O_bonds": 0}, "structure_from_the_learned_potentials": {"cell_angstrom": [10.5, 10.5, 29.0], "elements": "O O Si O Si O Si O O O O Si O Si O O Si O O O O O O Si O O O O Si O O O Si Si Si O O Si O O Si O Si O O Si Si O O Si O Si Si O Si Si O O O O O O O O O O O Si O O Si Si Hf O O Hf O Hf Hf O O O O O O Hf O Hf O O O O O Hf Hf O Hf Hf O O Hf Hf O O Hf Hf Hf O O Hf O Hf O O O O O O Hf Hf O O O Hf O Hf O O O O O O O O O O O O Hf O O O Hf Hf Ge O O Zr Ge Ge O O Zr O O O O O O Zr O O Ge Zr O O O O", "tags": "111000110001001010101111110011110111101001001100010100001011100110110101222222112212222211212222122111211211212111222212121211211121111121121121111111111111111111111111", "positions_angstrom": [[6.719, 2.571, 10.176], [3.397, 5.928, 9.746], [0.209, 5.021, 11.888], [10.055, 2.446, 8.91], [4.059, 4.326, 5.96], [10.076, 6.903, 7.751], [2.39, 6.769, 10.671], [8.318, 10.249, 12.47], [9.13, 8.247, 5.873], [6.52, 6.773, 7.714], [8.006, 0.011, 5.805], [4.416, 8.828, 10.638], [5.602, 4.932, 5.894], [1.937, 6.441, 5.652], [1.318, 7.468, 9.679], [5.473, 0.71, 6.542], [6.082, 4.826, 12.19], [7.048, 4.171, 7.946], [7.871, 7.518, 12.66], [9.766, 10.467, 7.658], [9.019, 0.378, 10.103], [5.41, 8.089, 9.633], [3.53, 9.863, 9.757], [3.133, 0.906, 9.446], [4.834, 3.898, 9.365], [9.507, 5.906, 11.232], [3.003, 5.303, 5.114], [2.064, 6.485, 7.277], [9.54, 10.102, 11.394], [4.996, 3.635, 11.978], [2.009, 3.762, 9.298], [5.302, 6.107, 12.726], [3.913, 1.186, 6.386], [8.71, 7.323, 11.26], [6.444, 4.006, 9.461], [4.729, 0.457, 14.523], [1.615, 5.825, 11.696], [9.46, 9.825, 6.168], [7.145, 4.324, 13.336], [7.665, 1.368, 7.999], [1.809, 9.397, 5.909], [7.919, 7.596, 9.845], [6.841, 5.403, 6.891], [6.835, 9.361, 7.918], [9.799, 8.53, 11.19], [0.856, 2.768, 9.86], [6.793, 7.977, 8.773], [0.389, 10.054, 5.384], [3.007, 0.001, 5.677], [7.297, 3.792, 14.863], [3.948, 2.685, 5.668], [3.4, 4.517, 9.0], [1.074, 7.456, 8.112], [0.328, 6.162, 5.347], [9.141, 1.09, 8.674], [9.542, 6.713, 6.225], [6.082, 1.442, 12.368], [3.537, 4.511, 7.44], [10.485, 9.007, 14.033], [4.215, 1.62, 10.415], [0.29, 3.545, 11.176], [3.166, 1.264, 7.832], [1.465, 8.93, 7.472], [6.548, 4.746, 15.949], [3.324, 7.884, 11.379], [2.218, 7.992, 5.147], [7.029, 2.193, 15.057], [5.442, 2.299, 11.174], [8.254, 5.712, 6.112], [1.66, 1.348, 9.971], [6.946, 0.243, 7.048], [0.588, 10.47, 13.654], [9.789, 8.803, 23.449], [2.785, 2.306, 21.88], [8.034, 4.71, 23.876], [8.037, 0.895, 22.36], [9.783, 2.308, 21.877], [4.536, 0.895, 22.364], [10.432, 5.145, 15.379], [8.669, 9.853, 16.164], [2.785, 7.553, 21.864], [1.037, 9.947, 23.881], [1.061, 1.342, 20.318], [8.04, 9.952, 23.882], [9.787, 5.026, 22.061], [6.287, 8.804, 23.453], [6.285, 10.28, 22.071], [1.038, 6.141, 22.344], [8.306, 3.535, 19.785], [9.294, 5.458, 17.647], [4.533, 9.951, 23.886], [2.686, 3.966, 18.015], [9.792, 7.554, 21.861], [2.787, 3.559, 23.462], [6.286, 3.562, 23.457], [8.034, 2.266, 23.833], [2.773, 7.423, 19.702], [9.785, 3.56, 23.459], [9.788, 10.28, 22.065], [6.042, 0.105, 17.602], [2.392, 2.994, 19.906], [9.692, 1.852, 19.673], [4.538, 2.264, 23.837], [3.604, 0.482, 16.676], [8.038, 10.05, 17.984], [1.037, 0.894, 22.359], [9.659, 5.205, 19.559], [9.895, 10.139, 18.938], [1.036, 7.505, 23.819], [4.21, 10.429, 18.696], [1.037, 4.704, 23.877], [7.566, 6.35, 16.864], [4.411, 6.32, 20.257], [3.114, 6.822, 17.82], [6.287, 5.027, 22.056], [8.039, 7.511, 23.815], [6.282, 2.306, 21.877], [2.788, 5.024, 22.063], [6.21, 7.23, 19.71], [8.037, 6.144, 22.342], [7.858, 0.947, 20.161], [4.538, 4.708, 23.878], [2.314, 9.421, 19.015], [2.786, 8.802, 23.452], [1.085, 6.246, 20.137], [5.48, 1.443, 16.073], [1.032, 2.261, 23.834], [7.453, 8.077, 18.213], [2.903, 1.596, 18.661], [0.706, 3.262, 16.101], [6.289, 7.557, 21.863], [2.144, 9.094, 16.206], [8.735, 1.624, 17.779], [8.858, 3.768, 15.337], [0.433, 3.582, 19.464], [6.729, 9.501, 14.195], [4.54, 7.51, 23.815], [4.61, 3.65, 19.737], [6.437, 2.521, 19.802], [2.786, 10.278, 22.068], [0.822, 0.822, 17.045], [4.762, 8.659, 19.431], [4.537, 6.143, 22.342], [2.371, 2.308, 16.833], [0.86, 9.754, 17.976], [8.018, 6.256, 20.233], [6.048, 5.856, 18.204], [4.722, 4.298, 17.791], [1.906, 7.432, 16.697], [3.345, 9.944, 15.071], [9.148, 6.742, 15.411], [10.143, 1.083, 14.342], [9.628, 1.902, 16.001], [6.764, 5.076, 10.687], [0.508, 8.01, 17.683], [3.926, 8.35, 14.545], [2.123, 0.234, 14.066], [6.003, 2.729, 17.831], [0.378, 0.206, 12.053], [5.591, 7.736, 13.785], [4.926, 0.998, 20.182], [0.027, 4.867, 13.47], [6.578, 10.381, 12.72], [8.628, 8.515, 14.509], [5.376, 9.266, 11.943], [6.729, 7.403, 15.381], [1.601, 6.163, 15.605], [4.136, 3.014, 16.092]]}, "structure_after_r2SCAN": {"cell_angstrom": [10.5, 10.5, 29.0], "elements": "O O Si O Si O Si O O O O Si O Si O O Si O O O O O O Si O O O O Si O O O Si Si Si O O Si O O Si O Si O O Si Si O O Si O Si Si O Si Si O O O O O O O O O O O Si O O Si Si Hf O O Hf O Hf Hf O O O O O O Hf O Hf O O O O O Hf Hf O Hf Hf O O Hf Hf O O Hf Hf Hf O O Hf O Hf O O O O O O Hf Hf O O O Hf O Hf O O O O O O O O O O O O Hf O O O Hf Hf Ge O O Zr Ge Ge O O Zr O O O O O O Zr O O Ge Zr O O O O", "tags": "111000110001001010101111110011110111101001001100010100001011100110110101222222112212222211212222122111211211212111222212121211211121111121121121111111111111111111111111", "positions_angstrom": [[6.686, 2.533, 10.261], [3.369, 5.776, 9.839], [0.112, 4.975, 11.876], [10.055, 2.446, 8.91], [4.059, 4.326, 5.96], [10.076, 6.903, 7.751], [2.339, 6.667, 10.699], [8.116, 10.255, 12.209], [9.13, 8.247, 5.873], [6.52, 6.773, 7.714], [8.006, 0.011, 5.805], [4.32, 8.767, 10.527], [5.602, 4.932, 5.894], [1.937, 6.441, 5.652], [1.316, 7.386, 9.674], [5.473, 0.71, 6.542], [5.875, 4.811, 12.143], [7.048, 4.171, 7.946], [7.891, 7.437, 12.685], [9.766, 10.467, 7.658], [9.195, 0.361, 10.081], [5.353, 8.062, 9.546], [3.398, 9.771, 9.655], [3.08, 0.841, 9.421], [4.814, 3.737, 9.283], [9.461, 5.866, 11.149], [3.003, 5.303, 5.114], [2.064, 6.485, 7.277], [9.505, 10.059, 11.417], [4.785, 3.62, 11.88], [2.0, 3.664, 9.255], [5.154, 6.123, 12.679], [3.913, 1.186, 6.386], [8.701, 7.304, 11.284], [6.411, 3.938, 9.455], [4.413, 0.316, 14.85], [1.524, 5.796, 11.766], [9.46, 9.825, 6.168], [6.843, 4.177, 13.302], [7.665, 1.368, 7.999], [1.809, 9.397, 5.909], [7.881, 7.627, 9.885], [6.841, 5.403, 6.891], [6.835, 9.361, 7.918], [9.813, 8.495, 11.214], [0.843, 2.718, 9.869], [6.793, 7.977, 8.773], [0.389, 10.054, 5.384], [3.007, 0.001, 5.677], [6.825, 3.704, 14.856], [3.948, 2.685, 5.668], [3.39, 4.422, 8.996], [1.074, 7.456, 8.112], [0.328, 6.162, 5.347], [9.141, 1.09, 8.674], [9.542, 6.713, 6.225], [5.834, 1.4, 12.469], [3.537, 4.511, 7.44], [10.075, 8.874, 14.238], [4.206, 1.488, 10.376], [0.288, 3.507, 11.174], [3.166, 1.264, 7.832], [1.465, 8.93, 7.472], [6.024, 4.698, 15.822], [3.291, 7.806, 11.334], [2.218, 7.992, 5.147], [6.48, 2.145, 15.25], [5.342, 2.258, 11.191], [8.254, 5.712, 6.112], [1.626, 1.285, 10.004], [6.946, 0.243, 7.048], [0.14, 10.362, 13.927], [8.901, 8.521, 23.591], [1.897, 2.023, 22.022], [7.146, 4.427, 24.018], [7.15, 0.613, 22.503], [8.895, 2.026, 22.02], [3.648, 0.613, 22.506], [9.982, 4.97, 15.32], [7.99, 9.654, 16.298], [1.898, 7.271, 22.006], [0.149, 9.665, 24.023], [0.16, 1.051, 20.453], [7.152, 9.67, 24.024], [8.899, 4.744, 22.203], [5.4, 8.522, 23.595], [5.398, 9.998, 22.214], [0.151, 5.859, 22.486], [7.418, 3.264, 19.984], [8.364, 5.358, 17.893], [3.646, 9.669, 24.029], [1.741, 3.712, 18.262], [8.904, 7.272, 22.003], [1.9, 3.277, 23.604], [5.398, 3.28, 23.599], [7.147, 1.984, 23.975], [1.923, 7.172, 19.887], [8.897, 3.278, 23.602], [8.9, 9.998, 22.208], [5.345, 0.215, 17.911], [1.484, 2.676, 20.068], [8.806, 1.66, 19.84], [3.65, 1.982, 23.979], [3.025, 0.526, 16.808], [7.252, 9.862, 18.072], [0.149, 0.612, 22.502], [8.741, 4.954, 19.742], [9.05, 9.846, 19.084], [0.149, 7.223, 23.962], [3.352, 10.17, 18.741], [0.149, 4.421, 24.02], [6.793, 6.204, 16.905], [3.579, 6.01, 20.344], [2.246, 6.397, 18.061], [5.399, 4.745, 22.198], [7.152, 7.229, 23.957], [5.394, 2.024, 22.019], [1.901, 4.742, 22.206], [5.37, 7.031, 19.794], [7.15, 5.862, 22.484], [7.007, 0.669, 20.288], [3.65, 4.426, 24.02], [1.439, 9.151, 19.177], [1.899, 8.52, 23.594], [0.204, 6.041, 20.28], [4.856, 1.594, 16.365], [0.145, 1.978, 23.976], [6.595, 7.957, 18.352], [2.027, 1.296, 18.811], [0.068, 3.089, 16.144], [5.401, 7.274, 22.005], [2.625, 8.674, 16.615], [8.024, 1.454, 17.884], [8.376, 3.647, 15.337], [-0.46, 3.347, 19.667], [6.499, 9.393, 14.023], [3.653, 7.228, 23.957], [3.662, 3.322, 19.985], [5.532, 2.144, 19.918], [1.899, 9.996, 22.21], [0.097, 0.607, 17.156], [3.871, 8.403, 19.55], [3.65, 5.86, 22.485], [1.662, 2.128, 16.968], [0.026, 9.635, 18.169], [7.099, 6.011, 20.389], [5.197, 5.773, 18.191], [3.73, 4.278, 18.218], [1.484, 7.328, 16.766], [3.01, 9.82, 15.23], [8.576, 6.464, 15.515], [9.534, 0.906, 14.469], [8.921, 1.748, 16.102], [6.619, 5.051, 10.665], [-0.045, 8.12, 17.256], [3.355, 8.418, 14.162], [1.576, 0.166, 14.61], [5.256, 2.875, 18.057], [0.209, 0.136, 12.317], [5.123, 7.811, 13.707], [4.031, 0.672, 20.311], [-0.234, 4.764, 13.428], [6.458, 10.33, 12.587], [8.229, 8.273, 14.664], [5.224, 9.277, 11.816], [6.165, 7.402, 15.376], [1.063, 6.122, 15.624], [3.396, 3.058, 16.382]]}, "run_times": ["melt and quench of 2 cells with the learned potential PET-MAD, 64 runs (168 atoms): 2,109 to 6,136 s each on 4 vCPUs (AMD EPYC, Intel Xeon).", "r²SCAN relaxation, 128 runs (168 atoms): 109 to 1,569 s each on 16 vCPUs (AMD EPYC, Intel Xeon).", "HSE06 single point, 4 runs (168 atoms): 424 to 1,477 s each on 16 vCPUs (AMD EPYC, Intel Xeon)."]}